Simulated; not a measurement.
{"formula": "La2MgCo2", "space_group": "Immm", "property": "electric field gradients and quadrupole couplings", "method": {"name": "r²SCAN", "program": "dft", "known_error": "In our tests on 74 crystals, none a known magnet or with a U, 83 quadrupole couplings lay typically 10% from the measured ones, but small ones can be far off, and in four salts with nearly degenerate d orbitals Fe's Mössbauer splittings were mostly 1.6 to 3 times too large."}, "notes": ["The gradients are for atoms at rest. Vzz is the tensor's principal value of largest size. A coupling is the size of eQVzz/h, for the isotope's tabulated quadrupole moment Q (Stone, IAEA, INDC(NDS)-0833, 2021).", "The gradients are those of the magnetic state, whose order, uneven filling of the orbitals or slight distortion can give a site a gradient or an asymmetry that the structure's symmetry forbids. Where it makes a site's atoms differ, the largest is given. An NQR line leaves out the hyperfine field of that order, which would split it.", "The remaining notes are on the crystal's structure and ground state.", "r²SCAN puts the magnetic metals Cr, Fe and Co too low in energy beside many of their compounds, so one that has been made can seem unstable, most of all where that element is among its competing phases.", "r²SCAN can give a metal moments that are too large, or that the real one lacks, and can choose the wrong order."], "caution": "Some of these results are doubtful; see the notes after them.", "values": {"sites": {"La": {"Vzz_1e21_V_per_m2": 6.6, "asymmetry": 0.51, "isotope": "139La", "quadrupole_coupling_size_MHz": 32.9, "highest_NQR_line_MHz": 6.85}, "Mg": {"Vzz_1e21_V_per_m2": 1.91, "asymmetry": 0.51, "isotope": "25Mg", "quadrupole_coupling_size_MHz": 9.2, "highest_NQR_line_MHz": 2.64}, "Co": {"Vzz_1e21_V_per_m2": 1.25, "asymmetry": 0.4, "Vzz_axis": "along b (towards a neighbouring Co)", "isotope": "59Co", "quadrupole_coupling_size_MHz": 12.7, "highest_NQR_line_MHz": 2.67}}}, "structure": {"cell": {"a": 4.411, "b": 5.869, "c": 8.865}, "sites": [["La", "4i", 0, 0, 0.2957], ["Mg", "2b", 0, 0.5, 0.5], ["Co", "4g", 0, 0.3095, 0]], "relaxed_in": "r²SCAN", "starting_structure": "a guess, made by putting other elements into a known structure and scaling its cell"}, "ground_state": {"method": "r²SCAN", "program": "dft", "energy_above_hull_meV_per_atom": 138, "magnetic_order": "antiferromagnetic"}, "notes_on_the_results": {"notes": ["By Löwdin's projections, Co's d orbitals hold 7.89 electrons, and dxy + dx²−y² − (dxz + dyz)/2 − dz² is +0.16, with z along the axis of Vzz. These counts move charge from anions to cations, so they compare only between sites with like neighbours, and to about 0.03 electron. A positive imbalance makes Vzz more positive, but uneven p orbitals, which aren't counted, often outweigh it.", "At La and Mg, a coarser mesh of k-points may change the gradient by up to a quarter, or by 0.04 × 10²¹ V/m² where it is small.", "The remaining notes are on the crystal's structure and ground state.", "Another structure of this formula, one from Alexandria in space group Cmmm, lies 83 meV per atom below the crystal.", "In its magnetic order, a distortion strains the crystal by up to 2.0% and shifts atoms by up to 0.09 Å, which is averaged out in the structure that is given."]}, "run_times": {"this_property": ["r²SCAN single point with electric field gradients, 2 runs (10 atoms, spin-polarised): 2.6 min (864 k-points) and 4.4 min (1,800 k-points) on 16 vCPUs (AMD EPYC).", "r²SCAN single point (10 atoms, 384 k-points, spin-polarised): 66 s on 16 vCPUs (AMD EPYC).", "Together these used 2.1 vCPU-hours."]}}